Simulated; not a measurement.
{"stack_from_the_bottom_up": "Ir(111) | 4 atomic planes of Al(111) | Ir(111)", "subject": "The electrical resistance and the adhesion of a thin crystalline layer between two conductors, as at the floor of a via in a chip's wiring.", "series": ["Conductors on both sides of 4 atomic planes of Al(111) (what changes is the conductor, and with it the match of the lattices)", "Liners between two crystals of Ir(111) (what changes is the liner, which is one sheet, a film of about 1 nm, or a few such films)"], "method": {"structure": "Plane-wave PAW r²SCAN in our DFT code, at 0 K, with a smooth cutoff centred on 570 eV and no spin–orbit coupling. The slab has 56 atoms and 26 Å², with vacuum beyond it and a dipole correction. Its crystals share one plane lattice, at which each bulk was relaxed along the normal. Each lead's outer planes keep that bulk's spacing, and the upper ones move as one block. The rest was relaxed with 28 k-points in the plane and 0.2 eV of Gaussian smearing, without spin.", "search": "The learned potentials PET-MAD-XS and PET-MAD proposed forms, in 360 relaxations and short anneals. Those varied each crystal's translation and twin, and the number of each lead's atoms at its face (by whole formula units), which come from or go to its bulk. 2 of 2 independent searches ended within 0.01 J/m² of PET-MAD's lowest. r²SCAN relaxed 6 forms, and the lowest that kept both leads' crystals whole is given, whose start PET-MAD had put 0.14 J/m² over its own. The faces, their terminations and orientation, and the repeat were chosen, and not searched. The interfaces were kept sharp, so mixing and reaction weren't tried.", "resistance": "Landauer transmission at zero bias between two semi-infinite perfect crystals, from plane-wave PAW DFT in our DFT code, in r²SCAN, PBEsol, LAK (the meta-GGA of Lebeda, Aschebrock and Kümmel) and PBEsol+SOC (with spin–orbit coupling), all on one structure. The junction's potential comes from a slab of 96 atoms, with about 15 Å or more of each crystal, k-points that span 38 Å or more, a Gaussian smearing of 0.1 eV and no search for lower electronic states. Each crystal's potential comes from a bulk run of its own. The plane waves fade out smoothly around 570 eV in r²SCAN, 330 eV in PBEsol, 570 eV in LAK and 330 eV in PBEsol+SOC. The conductance per area, G, is averaged over the electrons' energies at 300 K, with the atoms at rest, and is summed over 202 inequivalent k-points in r²SCAN, on a fixed mesh of 20×20. With G₁ and G₂ the perfect crystals' ballistic conductances, the specific resistance is 1/G − (1/G₁ + 1/G₂)/2, a formula that takes the arriving electrons' directions to be randomised. 1 fΩ m² is 10⁻¹⁵ Ω m².", "adhesion": "The work of adhesion parts two materials. A bare lead is left with a perfect, pure face, for which any atoms come from or go to its bulk, and a film stays on its other side. The stack has the same layers from both ends, so only its upper side was parted. Each half keeps the stack's plane lattice, and was shaken and relaxed by r²SCAN, with no search for reconstructions. The energies are single points with 66 k-points and 0.15 eV of smearing, extrapolated to none, each with a search for lower electronic states, which tries other magnetic orders in r²SCAN only. PBEsol and RPBE use r²SCAN's structures, scaled evenly to their own mean volume of the two leads."}, "checks_and_errors": {"resistance": "This method missed its lab check. On sharp joins of 27 pairs of elemental metals, the main method differed from the resistances measured in cold, mostly sputtered multilayers by a factor of 1.8 on average, with 16 too high, and several off by over threefold. A magnet counted by a quarter of the sum of its two spins' resistances. Without the 4 pairs that mix most in those samples the mean factor was 1.6. Where two pairs' measurements differ by over 75%, it ordered them rightly 83% of the time. Through a layer of h-BN it was many orders of magnitude under the one measurement, whose transferred sheet may not have been in clean contact. We found no usable measurement for a conducting liner, a residue or a compound's join. As a second code, SIESTA with TBtrans repeated 88 of our smaller junctions in PBEsol, on the same structures and by the same formula. Of those, 53 had a liner or residue, and 81 were drawn at random. It gave no result on 2 more. It hadn't finished 2 more. Our DFT code's whole resistance differed from SIESTA's by a median 1.9%, and by at most 17%.", "adhesion": "Works of adhesion missed our lab check, on 12 similar pairs, nearly all with Cu. Clean cells at 0 K differed from the measurements, most of which were made hot, by 99% of their size on average (10 too high).", "our_tests_of_these_stacks": "In 12 stacks, longer leads with refined k-points moved the resistance by under 4%, but by 9% through graphene. In eight, denser k-points moved the work by under 1%. Relaxing 4 Å more of each lead moved the work by up to 3%, and the resistance by up to 4% in six joins and by 5, 9 and 21% through three crystalline films. In 11 such stacks drawn at random, a search of twice the effort from another seed found a form over 0.01 J/m² lower once, by 0.08 J/m². The match matters more: Mo(001) | TiN(001) | Mo(001) had about three times the resistance and twice the adhesion with Mo[100] along TiN[110], atom for atom, as with their cube axes aligned, at 8:9 cells.", "limits": "The film has no vacancies or grain boundaries, and its atoms are at rest, so it lacks a real film's own resistivity, and its resistance needn't rise with its thickness. A real liner is often amorphous, off its formula or oxidised. A small repeat has no widely spaced misfit dislocations, and fixes the crystals' orientation and strain."}, "layers_in_r²SCAN": {"lower Ir": {"crystal": "fcc", "surface_cells": 4, "principal_strains_in_the_plane_percent": [1.3, 1.3], "strain_along_the_normal_percent": -0.7}, "Al": {"crystal": "fcc", "surface_cells": 4, "principal_strains_in_the_plane_percent": [-2.5, -2.5], "height_from_its_lowest_atom_to_its_highest_A": 7.07, "mean_and_largest_distance_of_an_atom_from_its_crystal's_site_A": [0.59, 1.18], "least_angle_between_its_closest_rows_and_those_of_the_crystal_below_deg": 0}, "upper Ir": {"crystal": "fcc", "surface_cells": 4, "principal_strains_in_the_plane_percent": [1.3, 1.3], "strain_along_the_normal_percent": -0.7, "least_angle_between_its_closest_rows_and_those_of_the_crystal_below_deg": 0, "orientation": "the lower lead's, turned by 180° about the normal"}, "atoms_added_to_the_lower_and_the_upper_lead's_perfect_face": [0, 0]}, "resistance": {"by_method": {"r²SCAN": {"specific_resistance_fOhm_m2": 1.68, "conductance_per_fOhm_m2": 0.4496, "perfect_crystal's_ballistic_conductance_per_fOhm_m2": 1.84, "percent_of_channels_reflected": 75.6, "change_in_the_resistance_on_every_other_k_point_percent": 2.6}, "PBEsol": {"specific_resistance_fOhm_m2": 1.64, "conductance_per_fOhm_m2": 0.4599, "perfect_crystal's_ballistic_conductance_per_fOhm_m2": 1.87, "percent_of_channels_reflected": 75.4, "change_in_the_resistance_on_every_other_k_point_percent": 1.8}, "LAK": {"specific_resistance_fOhm_m2": 1.84, "conductance_per_fOhm_m2": 0.418, "perfect_crystal's_ballistic_conductance_per_fOhm_m2": 1.81, "percent_of_channels_reflected": 76.9, "change_in_the_resistance_on_every_other_k_point_percent": 2.5}, "PBEsol+SOC": {"specific_resistance_fOhm_m2": 1.72, "conductance_per_fOhm_m2": 0.4392, "perfect_crystal's_ballistic_conductance_per_fOhm_m2": 1.78, "percent_of_channels_reflected": 75.3, "change_in_the_resistance_on_every_other_k_point_percent": -3.2}}, "range_across_methods_as_percent_of_their_mean": 11.7, "what_it_adds_to_a_via_of_10_by_10_nm_in_r²SCAN_ohm": 16.8}, "adhesion": {"Al | upper Ir": {"work_of_adhesion_J_m2": {"r²SCAN": 5.15, "PBEsol": 5.17, "RPBE": 4.32}, "work_functions_of_the_parted_faces_in_r²SCAN_eV": {"lower half": 4.16, "upper half": 5.54}}}, "with_copper_for_comparison": {"Cu(111) | 4 atomic planes of Al(111) | Cu(111)": {"specific_resistance_fOhm_m2": {"r²SCAN": 0.228, "PBEsol": 0.183, "LAK": 0.247}, "work_of_adhesion_J_m2": {"r²SCAN": 2.57, "PBEsol": 2.7, "RPBE": 1.99}}}, "bonds_and_charges_in_r²SCAN": {"lower Ir | Al": {"spacing_of_the_two_first_layers_A": 2.01, "their_ranges_of_heights_A": [0.0, 0.0], "pairs_of_the_two_materials": {"Ir-Al": {"shortest_A": 2.56, "within_3.14_A": {"per_nm2": 45.7, "mean_A": 2.56}}}, "atoms_at_the_interface": {"lower Ir": {"Ir": {"atoms": 4, "mean_bader_charge_e": -1.23}}, "Al": {"Al": {"atoms": 4, "mean_bader_charge_e": 1.34}}}}, "Al | upper Ir": {"spacing_of_the_two_first_layers_A": 2.01, "their_ranges_of_heights_A": [0.0, 0.0], "pairs_of_the_two_materials": {"Al-Ir": {"shortest_A": 2.56, "within_3.14_A": {"per_nm2": 45.7, "mean_A": 2.56}}}, "atoms_at_the_interface": {"Al": {"Al": {"atoms": 4, "mean_bader_charge_e": 1.32}}, "upper Ir": {"Ir": {"atoms": 4, "mean_bader_charge_e": -1.24}}}}, "the leads' deeper relaxed planes": {"lower Ir": {"Ir": {"atoms": 8, "mean_bader_charge_e": 0.0}}, "upper Ir": {"Ir": {"atoms": 8, "mean_bader_charge_e": 0.0}}}, "net_bader_charge_e_per_nm2": {"lower Ir": -18.7, "Al": 37.4, "upper Ir": -18.7}}, "notes": ["The Al is partly rebuilt, with its atoms 0.6 Å from its crystal's sites on average, and up to 1.2 Å."], "structure": {"about": "The relaxed slab. Its first 8 atoms and its next 8 are perfect crystal, which the lower and the upper lead continue.", "cell_A": [[5.5082, 0.0, 0.0], [-2.7541, 4.7702, 0.0], [0.0, 0.0, 42.0]], "atoms_A": [["Ir", 0.0, 3.18, 8.705], ["Ir", 1.377, 0.795, 8.705], ["Ir", 2.754, 3.18, 8.705], ["Ir", 4.131, 0.795, 8.705], ["Ir", -1.377, 3.975, 6.5], ["Ir", 0.0, 1.59, 6.5], ["Ir", 1.377, 3.975, 6.5], ["Ir", 2.754, 1.59, 6.5], ["Ir", 0.026, 1.578, 33.054], ["Ir", -1.351, 3.963, 33.054], ["Ir", 2.78, 1.578, 33.054], ["Ir", 1.403, 3.963, 33.054], ["Ir", -1.351, 2.373, 35.26], ["Ir", -2.728, 4.758, 35.26], ["Ir", 1.403, 2.373, 35.26], ["Ir", 0.026, 4.758, 35.26], ["Ir", 4.131, 0.791, 15.343], ["Ir", 2.754, 3.176, 15.343], ["Ir", 1.377, 0.791, 15.343], ["Ir", 0.0, 3.176, 15.343], ["Ir", 2.754, 1.589, 13.086], ["Ir", 1.377, 3.974, 13.086], ["Ir", 0.0, 1.589, 13.086], ["Ir", -1.377, 3.974, 13.086], ["Ir", 1.377, 2.384, 10.887], ["Ir", 2.754, -0.001, 10.887], ["Ir", -1.377, 2.384, 10.887], ["Ir", 0.0, -0.001, 10.887], ["Al", 0.002, 1.586, 17.349], ["Al", 2.756, 1.586, 17.349], ["Al", 1.379, 3.972, 17.349], ["Al", -1.376, 3.972, 17.349], ["Al", 1.381, 2.381, 19.676], ["Al", -1.373, 2.381, 19.676], ["Al", 0.004, -0.004, 19.676], ["Al", 2.758, -0.004, 19.676], ["Al", 2.776, 3.167, 22.068], ["Al", 0.022, 3.167, 22.068], ["Al", 1.399, 0.781, 22.068], ["Al", 4.153, 0.781, 22.068], ["Al", -1.351, 2.368, 24.415], ["Al", 1.403, 2.368, 24.415], ["Al", 0.026, 4.754, 24.415], ["Al", -2.728, 4.754, 24.415], ["Ir", 1.404, 3.959, 26.422], ["Ir", 2.781, 1.573, 26.422], ["Ir", -1.35, 3.959, 26.422], ["Ir", 0.027, 1.573, 26.422], ["Ir", 0.026, 4.758, 28.676], ["Ir", 1.403, 2.373, 28.676], ["Ir", -2.728, 4.758, 28.676], ["Ir", -1.351, 2.373, 28.676], ["Ir", 1.402, 0.782, 30.874], ["Ir", 0.025, 3.167, 30.874], ["Ir", 4.156, 0.782, 30.874], ["Ir", 2.779, 3.167, 30.874]]}, "run_times": ["r²SCAN relaxation of a bulk crystal, in our DFT code (1 atoms): 6 s on 8 vCPUs (AMD EPYC).", "r²SCAN relaxation of a bulk crystal, in our DFT code (1 atoms): 5 s on 16 vCPUs (AMD EPYC).", "r²SCAN relaxation of the bulk crystals on their common plane lattice, in our DFT code (1 atoms): 38 s on 16 vCPUs (Intel Xeon).", "search for the stack's forms with the learned potentials PET-MAD-XS and PET-MAD, 2 runs (56 atoms): 172 to 189 s each on 16 vCPUs (AMD EPYC, Intel Xeon).", "r²SCAN relaxation of the stack, in our DFT code, 6 runs (56 atoms): 214 to 558 s each on 16 vCPUs (AMD EPYC, Intel Xeon).", "r²SCAN single point, in our DFT code, 3 runs (20 to 56 atoms): 415 to 2,421 s each on 16 vCPUs (AMD EPYC, Intel Xeon).", "r²SCAN relaxation of one of the parted halves, in our DFT code, 2 runs (20 to 36 atoms): 111 to 142 s each on 16 vCPUs (Intel Xeon).", "PBEsol relaxation of a bulk crystal, in our DFT code (1 atoms): 5 s on 8 vCPUs (AMD EPYC).", "PBEsol single point, in our DFT code, 3 runs (20 to 56 atoms): 115 to 1,080 s each on 16 vCPUs (AMD EPYC, Intel Xeon).", "RPBE relaxation of a bulk crystal, in our DFT code (1 atoms): 5 s on 8 vCPUs (AMD EPYC).", "RPBE single point, in our DFT code, 3 runs (20 to 56 atoms): 195 to 498 s each on 16 vCPUs (AMD EPYC, Intel Xeon).", "r²SCAN transmission in our DFT code (96 atoms): 436 s on 32 vCPUs (AMD EPYC).", "PBEsol transmission in our DFT code (96 atoms): 313 s on 32 vCPUs (Intel Xeon).", "LAK transmission in our DFT code (96 atoms): 404 s on 32 vCPUs (AMD EPYC).", "PBEsol+SOC transmission in our DFT code (96 atoms): 159 s on one H100."]}